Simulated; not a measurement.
{"formula": "Ac3Al5SnO14", "space_group": "P321", "property": "electric field gradients and quadrupole couplings", "method": {"name": "r²SCAN", "program": "dft", "known_error": "In our tests on 74 crystals, 83 quadrupole couplings of various elements lay typically 10% from the measured ones, and within 25% four times in five, though small ones can be far off."}, "notes": ["The gradients are for atoms at rest. Vzz is the tensor's principal value of largest size. A coupling is the size of eQVzz/h, for the isotope's tabulated quadrupole moment Q (Stone, IAEA, INDC(NDS)-0833, 2021). A site's number counts its element's sites in the structure's order.", "Spin–orbit coupling is left out, which can move the gradients at and beside Sn. In our tests it moved some heavy elements' by next to nothing, and Bi's in Bi₂Se₃ by over half.", "We haven't compared a gradient at Ac with measurement, so the known error doesn't cover it.", "The remaining notes are on the crystal's structure and ground state.", "The gap in r²SCAN is typically 20 to 30% too narrow, by our tests."], "values": {"sites": {"Al1": {"Vzz_1e21_V_per_m2": -1.3, "asymmetry": 0.0, "Vzz_axis": "along c (towards a neighbouring O)", "isotope": "27Al", "quadrupole_coupling_size_MHz": 4.62, "highest_NQR_line_MHz": 1.39}, "Al2": {"Vzz_1e21_V_per_m2": -2.3, "asymmetry": 0.19, "Vzz_axis": "at 25° to its shortest bond (to O)", "isotope": "27Al", "quadrupole_coupling_size_MHz": 8.15, "highest_NQR_line_MHz": 2.43}, "Ac": {"Vzz_1e21_V_per_m2": 22.3, "asymmetry": 0.04}, "Sn": {"Vzz_1e21_V_per_m2": -3.6, "asymmetry": 0.0}, "O1": {"Vzz_1e21_V_per_m2": 1.32, "asymmetry": 0.0, "isotope": "17O", "quadrupole_coupling_size_MHz": 0.82, "highest_NQR_line_MHz": 0.246}, "O2": {"Vzz_1e21_V_per_m2": 4.75, "asymmetry": 0.74, "isotope": "17O", "quadrupole_coupling_size_MHz": 2.94, "highest_NQR_line_MHz": 0.812}, "O3": {"Vzz_1e21_V_per_m2": 1.91, "asymmetry": 0.41, "isotope": "17O", "quadrupole_coupling_size_MHz": 1.18, "highest_NQR_line_MHz": 0.343}}}, "structure": {"cell": {"a": 8.341, "c": 5.1}, "sites": [["Al", "2d", "1/3", "2/3", 0.0263], ["Al", "3e", 0.2518, 0, 0], ["Ac", "3f", 0.5725, 0, 0.5], ["Sn", "1b", 0, 0, 0.5], ["O", "2d", "1/3", "2/3", 0.6861], ["O", "6g", 0.0995, 0.8717, 0.7421], ["O", "6g", 0.1577, 0.4606, 0.1665]], "relaxed_in": "r²SCAN", "starting_structure": "a guess, made by putting other elements into another crystal's structure, and relaxing or resizing it with learned potentials"}, "ground_state": {"method": "r²SCAN", "program": "dft", "energy_above_hull_meV_per_atom": 0, "magnetic_order": "none"}, "notes_on_the_results": {"notes": ["By Löwdin's projections, Al1's p orbital along the axis of Vzz holds 0.43 electrons, and the two across it 0.41 each on average; Al2's p orbital along the axis of Vzz holds 0.43 electrons, and the two across it 0.40 each on average. These counts move charge from anions to cations, so they compare only between sites with like neighbours, and to about 0.03 electron. In our tests an imbalance of under 0.2 electron followed the gradient poorly."]}, "run_times": {"this_property": ["r²SCAN single point with electric field gradients (23 atoms, 180 k-points): 66 s on 4 vCPUs (Intel Xeon).", "r²SCAN single point (23 atoms, 180 k-points): 44 s on 4 vCPUs (AMD EPYC).", "Together these used 7.3 vCPU-minutes."]}}